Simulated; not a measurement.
{"formula": "CaMg2", "space_group": "Fd-3m", "property": "optical response and colour of a metal", "method": {"name": "r²SCAN", "program": "dft", "known_error": "In our tests on 21 metals, its reflectance near 633 nm missed the measured one by 4 percentage points in the median, but by 19 to 28 in copper, TiN and AuAl₂, and in an earlier test by 38 in VN."}, "notes": ["The spectrum is that of independent particles, without local fields or spin–orbit coupling. The free electrons' damping isn't calculated, but taken as 0.1 eV. The transitions between bands are smeared by 0.1 eV, and their lifetimes, which would smooth peaks and dips, are left out.", "A reflectance is a flat surface's at normal incidence, and the colour is that of its mirror reflection in daylight. They and ε are means over polarisations. The film is free-standing and has that mean ε, and the sunlight is AM1.5G. The sphere is far smaller than the wavelength, and a value for a range is a mean over photon energy. The dip is the lowest clear local minimum from 390 to 750 nm, and its place is only rough.", "The lowest plasmon is taken as the first energy at which ε₁ rises through zero with an ε₂ under 2, or under 5 if that zero is sharp. The strongest peak of energy loss can lie far higher. Over 8 eV ε₁ often grazes zero, so the plasmon can be many eV wide, and another zero could have counted. Its energy hasn't been tested against measurement."], "structure": {"origin_choice": 2, "cell": {"a": 8.791}, "sites": [["Ca", "8a", 0.125, 0.125, 0.125], ["Mg", "16d", 0.5, 0.5, 0.5]], "relaxed_in": "r²SCAN", "starting_structure": "a calculated one from the Materials Project"}, "values": {"unscreened_plasma_energy_of_free_electrons_eV": 5.25, "lowest_plasmon_eV": 9.99, "interband_onset_eV": null, "reflectance_percent": {"450 nm": 55, "550 nm": 82, "633 nm": 87, "650 nm": 87}, "permittivity_at_633_nm": {"ε1": -15, "ε2": 4.6}, "dip_in_reflectance": {"wavelength_nm": 440, "reflectance_percent": 53}, "interband_ε2": {"0.5 eV": 63, "0.75 eV": 53, "1 eV": 41, "1.25 eV": 23, "1.5 eV": 11, "2 eV": 4.0, "3 eV": 6.2, "5 eV": 2.7}, "plasmonic_quality_−ε1/ε2_at_633_nm": 3.2, "colour_CIELAB": {"L*": 92, "a*": -3, "b*": 19, "C*": 19}, "sunlight_absorbed_by_an_opaque_piece_percent": 19, "daylight_through_a_10_nm_film_percent": 53, "absorption_of_a_small_sphere_in_water_um2_per_um3": {"400 to 700 nm": 34, "700 to 1350 nm": 2.1}, "mean_interband_ε2_from_800_to_2500_nm": 37}, "ground_state": {"method": "r²SCAN", "program": "dft", "energy_above_hull_meV_per_atom": 0, "magnetic_order": "none"}, "notes_on_the_results": {"notes": ["With the transitions between bands, the lowest plasmon lies at 9.99 eV, where the mean ε₁ rises through zero and ε₂, with the free electrons' part, is 0.11.", "Up to 8 eV, the mean ε₂ of the transitions between bands has local peaks of 6.2 at 3.0 eV and 3.9 at 4.6 eV. It is already over 1 at 0.3 eV, the lowest energy that is looked at, so no onset is given. A clear window, in which it stays under 1 just above the plasmon, is looked for only where the plasmon lies under 5 eV.", "Between 0.5 and 5 eV, a small sphere of it in water absorbs with its most prominent peak at 3.99 eV, where its cross-section for each volume is 175 μm² per μm³ and ε is −3.1 + 2.4i. The sphere's plasmon needs ε₁ near −3.5 and a small ε₂."]}, "run_times": {"this_property": ["r²SCAN single point with independent-particle optics (6 atoms, 7×7×7 k-mesh, 89 bands, k·p interpolation between the k-points): 30 s on 4 vCPUs (Intel Xeon)."]}}